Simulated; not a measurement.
{"formula": "PbO", "space_group": "P2_12_12_1", "property": "relaxed structure and formation energy", "method": {"name": "r²SCAN", "program": "dft", "known_error": "On oxides and halides in our tests, it missed measured formation enthalpies by 0.07 eV per atom and volumes by 1% on average. Its competing phases and elements may have used any of our builds. Put on one zero, their energies agreed within 0.13 meV per atom in nine of ten, but about one magnetic run in fifty ended in another state."}, "notes": ["A learned potential took the relaxation's first steps, and DFT finished it. No distortion of lower symmetry was looked for, except any that an order of spins or orbitals brings, so the crystal may be unstable against one.", "The values with spin–orbit coupling rest on a further run, with no atom moved. All the others leave it out. In our tests on four compounds of Pb, formation energies lay 0.12 eV per atom below measured enthalpies on average without the coupling, and 0.03 below with it.", "The hull is built from a list of measured and predicted phases of these elements, in the same method. Most of those were relaxed by a learned potential and then loosely by DFT, which in a few left the potential's cell as it was.", "Without spin–orbit coupling, which lowers free atoms of Tl, Pb, Bi and Po, the cohesive energy is too high.", "A label such as Pb1 counts that element's sites, in the structure's order.", "The formation energy is relative to fcc Pb and O₂ molecules.", "The gap in r²SCAN is typically 20 to 30% too narrow, by our tests.", "With spin–orbit coupling a gap in r²SCAN is usually too narrow, so it needn't be nearer the real one than the gap without."], "structure": {"cell": {"a": 5.273, "b": 5.539, "c": 10.848}, "sites": [["Pb", "4a", 0.24, 0.0077, 0.0012], ["Pb", "4a", 0.2471, 0.4472, 0.7498], ["O", "4a", 0.1405, 0.9457, 0.2999], ["O", "4a", 0.1473, 0.3674, 0.551]], "relaxed_in": "r²SCAN", "before_relaxation": {"source": "a calculated one from the Alexandria database", "space_group": "P2_12_12_1", "cell": {"a": 5.427, "b": 5.612, "c": 10.906}, "sites": [["Pb", "4a", 0.2411, 0.005, 0.0016], ["Pb", "4a", 0.25, 0.4512, 0.7491], ["O", "4a", 0.1379, 0.9397, 0.2994], ["O", "4a", 0.1436, 0.3718, 0.5485]]}}, "values": {"formation_energy_eV_per_atom": -1.173, "energy_above_hull_meV_per_atom": 75, "cohesive_energy_eV_per_atom": 4.0, "band_gap_eV": 2.3, "gap_is_direct": false, "least_direct_gap_eV": 2.49, "density_g_per_cm3": 9.36, "volume_Å3_per_atom": 19.8, "magnetic_order": "none", "formation_energy_with_spin_orbit_eV_per_atom": -1.057, "band_gap_with_spin_orbit_eV": 2.11, "least_direct_gap_with_spin_orbit_eV": 2.29, "dimensions_of_bonding": 3, "is_polar": false, "nearest_neighbours_Å": {"Pb–O": 2.22}, "neighbours": {"Pb1": "3 O (1 at 2.23, 1 at 2.26 and 1 at 2.29 Å) [PbO₃ trigonal pyramid]", "Pb2": "3 O (1 at 2.22, 1 at 2.26 and 1 at 2.32 Å) [PbO₃ trigonal pyramid]", "O1": "3 Pb (1 at 2.22, 1 at 2.29 and 1 at 2.32 Å)", "O2": "3 Pb (1 at 2.23 and 2 at 2.26 Å)"}, "shortest_distances_of_other_pairs_Å": {"Pb–Pb": 3.66}, "lowest_mixture_of_other_formulas": [{"formula": "Pb5O6", "space_group": "P2_1/c", "share_of_atoms": 0.917, "formation_energy_eV_per_atom": -1.147, "structure_is_by_analogy": true}, {"formula": "Pb", "share_of_atoms": 0.083}], "energy_above_that_mixture_meV_per_atom": -122}, "measured": ["Measured on PbO (tetragonal alpha-PbO, P4/nmm): band gap 1.9 eV (optical measurement).", "Measured on PbO (P4/nmm): band gap 1.94 eV (300 K, optical absorption).", "Measured on PbO (phase not stated): band gap 2.76 eV.", "Measured on PbO (phase not stated): cohesive energy 661.5 kJ/mol (standard enthalpy of atomisation at 298 K).", "Measured on PbO (red, P4/nmm): cohesive energy 3.4214 eV per atom (0 K).", "Measured on PbO (phase not stated): cohesive energy 662 kJ/mol (heats of formation).", "Measured on PbO (phase not stated): density 9.53 g/cm³ (specific gravity; yellow lead oxide, sold as litharge).", "Measured on PbO (phase not stated): density 9.3 g/cm³.", "Measured on PbO (tetragonal, P4/nmm): density 9.355 g/cm³.", "Measured on PbO (phase not stated): formation enthalpy -217.32 kJ/mol (298.15 K).", "Measured on PbO (phase not stated): formation enthalpy -52.46 kcal/mol (291 K).", "Measured on PbO (P4/nmm): smallest direct gap 2.84 eV (300 K, optical absorption).", "Measured on PbO (P4/nmm): volume 19.67 Å³/atom (182 K, diffraction).", "Measured on PbO (P4/nmm): volume 19.88 Å³/atom (300 K, diffraction)."], "notes_on_the_results": {"notes": ["Through its 3 O, each Pb shares corners with 6 Pb (Pb–O–Pb 105 to 120°).", "The crystal lies 75 meV per atom above another structure of this formula, a measured one (COD 9012701) in space group P4/nmm. That structure has a formation energy of −1.248 eV per atom and 21.2 Å³ per atom, and is listed with 4 atoms in its primitive cell. On its own mesh of k-points, that structure's gap is 2.0 eV in r²SCAN.", "No moments survive from a start with parallel spins.", "The band gap is indirect, from a point near k = (0, 0.33, 0) to a point near k = (0.39, 0.4, 0). The least direct gap lies at a point near k = (0.35, 0.43, 0). Here k is in the reciprocal axes of the conventional cell."]}, "run_times": {"relaxation_and_ground_state": ["The learned potential PET-MAD, first guess at the structure, which DFT may not use (16 atoms): 19 s on 4 vCPUs (AMD EPYC).", "r²SCAN single point, 3 runs (16 atoms): from 16 s (18 k-points) to 51 s (144 k-points) on 4 vCPUs (Intel Xeon), summing to 92 s.", "r²SCAN relaxation (16 atoms, 36 k-points, 5 steps): 25 s on 4 vCPUs (Intel Xeon).", "r²SCAN single point with band energies (16 atoms, 36 k-points, bands at 74 k-points): 17 s on 16 vCPUs (Intel Xeon).", "r²SCAN single point with band energies, 3 runs (16 atoms, 36 k-points): from 17 s (bands at 10 k-points) to 23 s (bands at 24 k-points) on 4 vCPUs (Intel Xeon), summing to 60 s.", "r²SCAN+SOC single point with band energies, 2 runs (16 atoms, 18 k-points): 18 s (with a search for the band edges over many further k-points) and 19 s (bands at 17 k-points) on 16 vCPUs (AMD EPYC).", "Together these used 27 vCPU-minutes."]}}